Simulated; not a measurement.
{"formula": "NaZnAlF6", "space_group": "P-31c", "property": "refractive index and optical absorption", "method": {"name": "r²SCAN by independent particles, moved to HSE06's gap, without excitons, local fields, phonons or spin–orbit coupling", "program": "dft", "known_error": "In our tests on 54 crystals with direct gaps over 1.2 eV, it missed the refractive index measured below the gap by 3% on average, while Abbe numbers were about a quarter too high, and absorption near the edge was often only half the measured."}, "notes": ["The onsets rest on HSE06's gap, which is too narrow in such halides, and leave out excitons, which lower a real edge and so take back part of that error. In our tests on five, that gap lay from 1.5 eV under the measured edge of absorption to 0.3 above it.", "The remaining notes are on the crystal's structure and ground state.", "The gap of a halide in r²SCAN is typically 25 to 35% too narrow, by our tests."], "values": {"refractive_index_at_long_wavelengths": 1.38, "electronic_permittivity": 1.9, "refractive_index_at_589_nm": 1.38, "refractive_index_at_589_nm_by_polarisation": {"across c": 1.39, "along c": 1.37}, "birefringence_at_long_wavelengths": 0.019, "birefringence_at_589_nm": 0.02, "abbe_number": 120, "onset_of_direct_absorption_at_1_per_μm_eV": 9.2, "onset_above_band_gap_eV": 0.98, "onset_of_direct_absorption_at_10_per_μm_eV": 9.61, "direct_absorption_at_589_nm_per_μm": 0, "efficiency_of_an_ideal_solar_cell_0.5_μm_thick_by_direct_absorption_percent": 0.0}, "structure": {"cell": {"a": 5.107, "c": 9.558}, "sites": [["Na", "2b", 0, 0, 0], ["Zn", "2c", "1/3", "2/3", 0.25], ["Al", "2d", "2/3", "1/3", 0.25], ["F", "12i", 0.0319, 0.3811, 0.6434]], "relaxed_in": "r²SCAN", "starting_structure": "a calculated one from the Alexandria database"}, "ground_state": {"method": "r²SCAN", "program": "dft", "energy_above_hull_meV_per_atom": 5, "magnetic_order": "none"}, "notes_on_the_results": {"notes": ["Every transition is moved up by 1.75 eV, which makes the least direct gap 8.22 eV, as in HSE06. That is also its band gap.", "The transition across r²SCAN's least direct gap, at Γ, is weak: its Kane energy 2|p|²/m is 0.16 eV, as a mean over polarisations (0.24 across c and 0.00 along c). That is summed over the 4 transitions within about 0.03 eV of the lowest. The first transition at that point whose mean Kane energy is 1 eV or more lies 1.02 eV higher.", "Direct absorption that is under 1 per μm, but can still matter in a thick piece, begins at the least direct gap of 8.22 eV.", "Some polarisation reaches 1 per μm at 8.90 eV, and at 9.23 eV all of them do, a spread of 0.33 eV. By axis, it is first reached at 8.90 eV across c and 9.23 eV along c.", "Up to 15 eV, the mean ε₂, smoothed by 0.1 eV, has peaks of 0.91 at 11.5 eV and 1.1 at 13.9 eV."]}, "run_times": {"this_property": ["HSE06 single point with band energies (18 atoms, 32 k-points, bands at 1 k-point): 11 s on 16 vCPUs (AMD EPYC).", "r²SCAN single point with independent-particle optics (18 atoms, 75 k-points, 119 bands, k·p interpolation between the k-points): 28 s on 4 vCPUs (AMD EPYC).", "r²SCAN single point with independent-particle optics (18 atoms, 75 k-points, 1 k-point for the optics, 35 empty bands): 7 s on 4 vCPUs (AMD EPYC).", "Together these used 5.3 vCPU-minutes."]}}